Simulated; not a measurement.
{"formula": "CaLaAu2", "space_group": "Amm2", "property": "plasma frequency and Fermi velocity", "method": {"name": "r²SCAN", "program": "The DFT code and BoltzTraP2 26.3.1", "known_error": "In our tests on 28 metals, its plasma frequencies missed the measured ones by 13% in the median and were mostly too high, most of all in the magnets Fe and FeSn, at 1.7 and 2.6 times the measured."}, "notes": ["BoltzTraP2 interpolated the bands from 318 irreducible k-points. The sums over the Fermi surface are at 300 K, without spin–orbit coupling. The plasma frequency is Drude's, unscreened. All electrons are taken to have one mean free path λ, which isn't calculated. Correlations that make electrons heavier are left out."], "structure": {"cell": {"a": 4.756, "b": 4.009, "c": 11.114}, "sites": [["Ca", "2a", 0, 0, 0], ["La", "2b", 0.5, 0, 0.2726], ["Au", "2a", 0, 0, 0.7217], ["Au", "2b", 0.5, 0, 0.5524]], "relaxed_in": "r²SCAN", "starting_structure": "a calculated one from the Alexandria database"}, "values": {"plasma_frequency_eV": 4.01, "rms_fermi_velocity_1e5_m_per_s": 4.76, "resistivity_times_mean_free_path_1e-16_ohm_m2": 15.6, "lowest_plasma_frequency_eV": 2.66, "highest_plasma_frequency_eV": 4.97, "resistivity_times_mean_free_path_along_best_axis_1e-16_ohm_m2": 10.5, "resistivity_times_mean_free_path_along_worst_axis_1e-16_ohm_m2": 30.7}, "ground_state": {"method": "r²SCAN", "program": "dft", "energy_above_hull_meV_per_atom": 10, "magnetic_order": "none"}, "notes_on_the_results": {"notes": ["The plasma frequency is 4.97 eV along a, 4.05 along b and 2.66 along c, with a root mean square of 4.01. On their own k-mesh, these sums have 0.72 states per eV and atom at the Fermi level.", "The resistivity times λ is 10.5 × 10⁻¹⁶ Ω m² along a, 15.4 along b and 30.7 along c, with a harmonic mean of 15.6.", "The remaining notes are on the crystal's structure and ground state.", "The crystal lies 10 meV per atom above another structure of this formula, one built by analogy with a form of LaEuAu₂, in space group P2_1/m."]}, "run_times": {"this_property": ["r²SCAN single point with band energies, 3 runs (4 atoms, 420 k-points): from 32 s (bands at 136 k-points) to 79 s (bands at 320 k-points) on 4 vCPUs (Intel Xeon), summing to 2.5 min.", "BoltzTraP2, band interpolation and Boltzmann transport, 2 runs (4 atoms, 4 bands): 4 s (136 irreducible k-points) and 4 s (318 irreducible k-points) on 4 vCPUs (AMD EPYC).", "Together these used 10 vCPU-minutes."]}}